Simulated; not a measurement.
{"formula": "Ca2Pt3AgSn4", "space_group": "P-4m2", "property": "optical response and colour of a metal", "method": {"name": "r²SCAN", "program": "our DFT code", "known_error": "In our tests on 21 metals, its reflectance near 633 nm missed the measured one by 4 percentage points in the median, but by 19 to 28 in copper, TiN and AuAl₂, and in an earlier test by 38 in VN."}, "notes": ["The spectrum is that of independent particles, without local fields or spin–orbit coupling. The free electrons' damping isn't calculated, but taken as 0.1 eV. The transitions between bands are smeared by 0.1 eV, and their lifetimes, which would smooth peaks and dips, are left out.", "A reflectance is a flat surface's at normal incidence, and the colour is that of its mirror reflection in daylight. They and ε are means over polarisations. The film is free-standing and has that mean ε, and the sunlight is AM1.5G. The sphere is far smaller than the wavelength, and a value for a range is a mean over photon energy.", "The lowest plasmon is taken as the first energy at which ε₁ rises through zero with an ε₂ under 2, or under 5 if that zero is sharp. The strongest peak of energy loss can lie far higher. Over 8 eV ε₁ often grazes zero, so the plasmon can be many eV wide, and another zero could have counted. Its energy hasn't been tested against measurement."], "values": {"unscreened_plasma_energy_of_free_electrons_eV": 4.79, "least_unscreened_plasma_energy_over_polarisations_eV": 3.2, "polarisation_of_plasmon_and_onset": "across c", "lowest_plasmon_eV": 12.42, "interband_onset_eV": null, "reflectance_percent": {"450 nm": 46, "550 nm": 60, "633 nm": 64, "650 nm": 64}, "permittivity_at_633_nm": {"ε1": -9.2, "ε2": 13}, "interband_ε2": {"0.5 eV": 89, "0.75 eV": 44, "1 eV": 25, "1.25 eV": 19, "1.5 eV": 17, "2 eV": 12, "3 eV": 6.2, "5 eV": 6.9}, "plasmonic_quality_−ε1/ε2_at_633_nm": 0.69, "colour_CIELAB": {"L*": 82, "a*": 0, "b*": 14, "C*": 14}, "sunlight_absorbed_by_an_opaque_piece_percent": 36, "daylight_through_a_10_nm_film_percent": 39, "width_of_hyperbolic_range_eV": 0.0, "absorption_of_a_small_sphere_in_water_um2_per_um3": {"400 to 700 nm": 30, "700 to 1350 nm": 5.9}, "mean_interband_ε2_from_800_to_2500_nm": 34}, "structure": {"cell": {"a": 4.568, "c": 10.883}, "sites": [["Ca", "2g", 0, 0.5, 0.2453], ["Pt", "1a", 0, 0, 0], ["Pt", "2g", 0, 0.5, 0.6275], ["Ag", "1b", 0.5, 0.5, 0], ["Sn", "1c", 0.5, 0.5, 0.5], ["Sn", "1d", 0, 0, 0.5], ["Sn", "2g", 0, 0.5, 0.8667]], "relaxed_in": "r²SCAN", "starting_structure": "a calculated one from the Alexandria database"}, "ground_state": {"method": "r²SCAN", "program": "our DFT code", "energy_above_hull_meV_per_atom": 67, "magnetic_order": "none"}, "repeats": [{"of": "a metal's optical spectrum", "report": ["Where the record gives no value, any figure that this repeat has for it isn't a value either.", "Optical spectrum by independent particles, in VASP with r²SCAN, on the structure that r²SCAN relaxed in our DFT code, without local fields or spin–orbit coupling. It takes from our DFT code what the highest bands add to ε₁. The free electrons' damping isn't calculated, but taken as 0.1 eV. VASP smears the transitions by 0.25 eV, against 0.1 in our DFT code, so more of the lowest ones' absorption can show at 0.5 eV.", "The free electrons' plasma energy is 4.74 eV (5.4 across c and 3.1 along c). The plasmon is given for light polarised across c, where the crystal conducts best. That polarisation's ε₁ first rises through zero at 3.31 eV, but with an ε₂ of 7.0 that is too damped to count as a plasmon. The lowest zero that is sharp, or has little loss, is the plasmon at 12.46 eV.", "The transitions between bands give a mean ε₂ of 93 at 0.5 eV, 27 at 1 eV, 12 at 2 eV, 6.5 at 3 eV and 6.8 at 5 eV. For light polarised across c, their ε₂ is already over 1 at 0.3 eV, the lowest energy that is looked at, so no onset is given. A clear window, in which it stays under 1 just above the plasmon, is looked for only where the plasmon lies under 5 eV.", "At 633 nm (1.96 eV) the mean ε is −9.1 + 13i, so that −ε₁/ε₂ is 0.72, and a flat surface reflects 64%, as a mean over polarisations. By axis, ε is −6.8 + 13i across c and −14 + 12i along c. By axis it reflects 60% across c and 72% along c, a contrast of 13 points by the unrounded values.", "It reflects 45% at 450 nm, 58% at 550 nm and 64% at 650 nm. In daylight that is a lightness L* of 81, with a* = 0 (red is positive and green negative) and b* = 13 (yellow is positive and blue negative), for a chroma of 13.", "An opaque piece absorbs 36% of sunlight (AM1.5G), and a free film 10 nm thick, with its ε averaged over directions, would pass 39% of daylight.", "A sphere of it in water, far smaller than the wavelength, has a cross-section for absorption, in μm² for each μm³, of 29 from 400 to 700 nm and 5.8 from 700 to 1350 nm, as means over photon energy. Between 0.5 and 5 eV its most prominent peak is at 2.80 eV, where it is 44 and ε is −2.3 + 4.7i for the polarisation that absorbs most. By 5 eV it has risen further, to 65. The sphere's plasmon needs ε₁ near −3.5 and a small ε₂.", "From 800 to 2500 nm the transitions between bands give a mean ε₂ of 36. Within that range their ε₂ is 93 at 0.5 eV, 48 at 0.75 eV, 27 at 1 eV, 20 at 1.25 eV and 18 at 1.5 eV.", "From 3.94 eV to 5.12 eV, ε₁ is negative for one polarisation and positive for another, and that is the widest of several such stretches. But to count as hyperbolic it has to be larger in size than ε₂ in both, and no such range is 0.05 eV wide. Within that stretch it comes nearest at 4.36 eV, where ε is 0.85 + 7.2i across c and −0.93 + 7.8i along c.", "These values are from the mean of the spectra on several k-meshes, whose plasma energies are 4.6, 4.8 and 4.8 eV."]}], "notes_on_the_results": {"notes": ["The free electrons' plasma energy is 4.79 eV (5.4 across c and 3.2 along c). The plasmon is given for light polarised across c, where the crystal conducts best. That polarisation's ε₁ first rises through zero at 3.27 eV, but with an ε₂ of 6.7 that is too damped to count as a plasmon. The lowest zero that is sharp, or has little loss, is the plasmon at 12.42 eV. By axis, the lowest plasmons are: none under 8 eV (a zero at 3.27 eV is too damped) across c and 2.92 eV (a zero at 0.18 eV is too damped) along c.", "Up to 8 eV, the mean ε₂ of the transitions between bands has a local peak of 7.9 at 3.8 eV. For light polarised across c, the ε₂ of the transitions between bands is already over 1 at 0.3 eV, the lowest energy that is looked at, so no onset is given. A clear window, in which it stays under 1 just above the plasmon, is looked for only where the plasmon lies under 5 eV.", "At 633 nm, by axis, ε is −7.5 + 14i across c and −13 + 12i along c. Depending on the polarisation, it reflects 61% across c and 71% along c, a contrast of 10 points.", "Between 0.5 and 5 eV, a small sphere of it in water absorbs with its most prominent peak at 2.77 eV, where its cross-section for each volume is 48 μm² per μm³ and ε is −2.4 + 3.8i for the polarisation that absorbs most. By 5 eV that cross-section has risen further, to 63. The sphere's plasmon needs ε₁ near −3.5 and a small ε₂.", "From 3.94 eV to 5.10 eV, ε₁ is negative for one polarisation and positive for another, and that is the widest of several such stretches. But to count as hyperbolic it has to be larger in size than ε₂ in both, and no such range is 0.05 eV wide. Within that stretch it comes nearest at 4.35 eV, where ε is 0.84 + 7.3i across c and −0.92 + 8.0i along c."]}, "run_times": {"this_property": ["Our DFT code, r²SCAN single point with independent-particle optics (10 atoms, 256 k-points, 128-point k-mesh for the optics, 167 bands, k·p interpolation between the k-points): 2.1 min on 4 vCPUs (AMD EPYC)."]}}